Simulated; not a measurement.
{"conductor": "Nb (bcc)", "boundary": "Σ19 (116)[1-10] symmetric tilt boundary", "disorientation_deg": 26.5, "series": ["The resistance of grain boundaries in Nb (bcc): symmetric tilt about [1-10]", "The resistance of the Σ19 (116)[1-10] symmetric tilt boundary in cubic conductors"], "method": "Landauer transmission at zero bias between two semi-infinite perfect crystals, from plane-wave PAW DFT in our DFT code, in r²SCAN, PBEsol and LAK (the meta-GGA of Lebeda, Aschebrock and Kümmel), all on one structure. The junction's potential comes from a slab of 91 atoms, with about 15 Å or more of each crystal, k-points that span 38 Å or more, a Gaussian smearing of 0.1 eV and no search for lower electronic states. Each crystal's potential comes from a bulk run of its own. The plane waves fade out smoothly around 330 eV in r²SCAN, 300 eV in PBEsol and 570 eV in LAK. The conductance per area, G, is averaged over the electrons' energies at 300 K, with the atoms at rest, and is summed over 412 inequivalent k-points in r²SCAN, which the program refined. With G₁ and G₂ the perfect crystals' ballistic conductances, the specific resistance is 1/G − (1/G₁ + 1/G₂)/2, a formula that takes the arriving electrons' directions to be randomised. 1 fΩ m² is 10⁻¹⁵ Ω m². In r²SCAN, PBEsol and LAK we left out the program's second self-consistent run, at 300 K and on refined k-points.", "structure_found_by": "The clean boundary is flat, ordered and at 0 K. 1,536 trials on interatomic potentials, ranked by the learned potential PET-MAD, proposed its forms. r²SCAN relaxed the best in a periodic bicrystal, whose boundaries are about 12 Å apart, and this is the lowest that ended soundly, or the simplest that ties with it. It was then set between two perfect crystals at r²SCAN's lattice, which were held at the offset of that bicrystal's grains, and r²SCAN relaxed the 19 Å between them again, in a slab with about 7 Å or more of each.", "tests": "On 15 ordered grain boundaries in 11 conductors, 25 Å of each crystal in the slab changed the resistance by at most 0.5%. Relaxing a region about 10 Å thicker around each of those boundaries changed its resistance by at most 2%. As a second code, SIESTA with TBtrans repeated 200 of our smaller ordered boundaries in PBEsol, on the same structures and by the same formula. Of those, 95 had a guest, and 183 were drawn at random. It gave no result on 2 more. Our DFT code's whole resistance differed from SIESTA's by a median 1.3%, and by at most 20%.", "lab_check": "This method missed its lab check. As a share of what measured polycrystals show for each boundary crossed, which is itself uncertain by up to twofold, the median resistance of clean coincidence boundaries was about 90% in Al, 20% in Cu and 20% in Ni. Against less certain measurements it was about 50% in Au and 80% in Mo. Aluminium's coherent twin resisted 9 times as much as in its one measurement, in each of two programs. Earlier studies by this method missed too, as real boundaries in bulk metals resisted more than the calculated ones.", "results": {"r²SCAN": {"specific_resistance_fOhm_m2": 0.653, "conductance_per_fOhm_m2": 0.854, "perfect_crystal's_ballistic_conductance_per_fOhm_m2": 1.93, "percent_of_channels_reflected": 55.8, "program's_estimate_of_the_k_sum's_error_in_the_conductance_percent": 0.6}, "PBEsol": {"specific_resistance_fOhm_m2": 0.627, "conductance_per_fOhm_m2": 0.8774, "perfect_crystal's_ballistic_conductance_per_fOhm_m2": 1.95, "percent_of_channels_reflected": 55.0, "program's_estimate_of_the_k_sum's_error_in_the_conductance_percent": 0.7}, "LAK": {"specific_resistance_fOhm_m2": 0.683, "conductance_per_fOhm_m2": 0.8275, "perfect_crystal's_ballistic_conductance_per_fOhm_m2": 1.9, "percent_of_channels_reflected": 56.5, "program's_estimate_of_the_k_sum's_error_in_the_conductance_percent": 0.7}}, "range_across_methods_as_percent_of_their_mean": 8.6, "resistivity_that_one_such_boundary_across_a_line_every_10_nm_would_add_uOhm_cm": {"r²SCAN": 6.53, "PBEsol": 6.27, "LAK": 6.83}, "copper_calculated_likewise": {"boundary": "Σ5 (210)[001] symmetric tilt boundary", "specific_resistance_fOhm_m2": {"r²SCAN": 0.142, "PBEsol": 0.14, "LAK": 0.146}, "this_boundary's_over_that": {"r²SCAN": 4.6, "PBEsol": 4.5, "LAK": 4.7}}, "the_boundary": {"about": "In r²SCAN, for the clean boundary in the periodic bicrystal. A bond joins atoms within 3.99 Å. An atom is disturbed if its neighbours lie, as a root mean square, over a tenth of the shortest bond from their places in either grain.", "lattice_constants_A": [3.303, 3.303, 3.303], "energy_J_m2": 1.129, "excess_volume_A3_per_A2": 0.09, "repeat's_area_A2": 33.6, "the_boundary's_plane_is": "no mirror or glide plane", "disturbed_atoms_per_nm2": 29.7, "net_bonds_missing_per_nm2": 3.0, "shortest_distances_A": {"bicrystal": {"Nb–Nb": 2.5}, "bulk": {"Nb–Nb": 2.86}}}, "its_electrons": {"method": "r²SCAN", "percent_reflected_at_0.15_eV_below_the_Fermi_level_at_it_and_0.15_eV_above": [57, 56, 54], "least_and_most_Bader_charge_e": {"between_the_crystals": {"Nb": [-0.19, 0.1]}, "in_the_lower_crystal": {"Nb": -0.01}}}, "structure": {"repeat_in_the_plane_A": [[4.6718, 0.0, 0.0], [0.0, 7.1996, 0.0]], "lower_crystal": {"fills_the_heights_below_A": 3.145, "vectors_A": [[-4.6718, 0.0, 0.0], [0.0, -7.1996, 0.0], [2.3359, 2.2736, 0.5359]], "atoms_A": [["Nb", 4.14, 0.034, 6.092]]}, "atoms_between_A": [["Nb", 1.801, 3.062, 3.405], ["Nb", 4.131, 5.34, 3.93], ["Nb", 1.803, 0.425, 4.494], ["Nb", 4.137, 2.686, 5.008], ["Nb", 1.789, 4.96, 5.536], ["Nb", 4.137, 0.037, 6.087], ["Nb", 1.818, 2.314, 6.647], ["Nb", 4.139, 4.563, 7.148], ["Nb", 1.8, 6.861, 7.674], ["Nb", 4.158, 1.953, 8.289], ["Nb", 1.873, 4.182, 8.747], ["Nb", 4.172, 6.487, 9.231], ["Nb", 1.758, 1.618, 9.91], ["Nb", 4.339, 3.823, 10.4], ["Nb", 2.019, 6.138, 10.772], ["Nb", 3.765, 1.188, 11.533], ["Nb", 2.29, 3.662, 12.242], ["Nb", 4.665, 5.738, 12.279], ["Nb", 1.037, 1.09, 13.111], ["Nb", 2.648, 6.05, 13.826], ["Nb", 0.287, 3.759, 14.137], ["Nb", 2.974, 1.55, 14.709], ["Nb", 0.501, 6.424, 15.367], ["Nb", 2.787, 4.125, 15.835], ["Nb", 0.522, 1.896, 16.312], ["Nb", 2.872, 6.797, 16.923], ["Nb", 0.524, 4.503, 17.438], ["Nb", 2.846, 2.258, 17.934], ["Nb", 0.527, 7.169, 18.514], ["Nb", 2.881, 4.896, 19.052], ["Nb", 0.527, 2.633, 19.57], ["Nb", 2.863, 0.351, 20.115], ["Nb", 0.537, 5.276, 20.659], ["Nb", 2.867, 3.001, 21.188], ["Nb", 0.529, 0.723, 21.71]], "upper_crystal": {"fills_the_heights_above_A": 21.987, "vectors_A": [[4.6718, 0.0, 0.0], [0.0, 7.1996, 0.0], [-2.3359, -2.2736, 0.5359]], "atoms_A": [["Nb", 0.532, 7.165, 18.504]]}}, "run_times": ["r²SCAN relaxation between two leads, in our DFT code (61 atoms): 74 s on 32 vCPUs (Intel Xeon).", "r²SCAN transmission in our DFT code (91 atoms): 889 s on 32 vCPUs (AMD EPYC 9755).", "PBEsol transmission in our DFT code (91 atoms): 613 s on 32 vCPUs (Intel Xeon).", "LAK transmission in our DFT code (91 atoms): 698 s on 32 vCPUs (AMD EPYC)."]}